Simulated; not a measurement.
{"material": "amorphous Si₇₈K₂₂ oxide", "family": "silicate glasses and oxynitrides", "design": {"base": "Si", "second": "K", "second_percent": 22, "third": null, "third_percent": 0, "fourth": null, "fourth_percent": 0, "nitrogen": 0}, "nominal_atomic_percent": {"K": 8.24, "O": 62.55, "Si": 29.21}, "method": "One cell of this glass, which learned potentials quenched from the melt and DFT then relaxed. One cell's values scatter about the glass's. Springs kept the hot anions from pairing. So fast a quench leaves more disorder than a real glass has, and the composition may really crystallise or unmix. VASP then calculated the cells in r²SCAN+rVV10 at one k-point, without spin. A cell counts as relaxed if no force is over 0.15 eV/Å. A learned potential proposes how the ions follow a strain or a field, and directions in which it slides are pinned. That can leave one cell's modulus a fifth too high. The moduli are Voigt's averages, an upper bound. Neighbours are counted within 1.32 times the cation's usual distance to its three nearest anions, and their means are over the cations. The mean bond length averages each kind of bond's median. The formation energy is from the elements' crystals and molecules, whose runs had their own cutoff and k-meshes, with no correction. The electrons' responses are plain r²SCAN's. The spectrum is of independent electrons on a finer mesh, with the empty bands raised by HSE06's shift. Tauc's line is fitted where α is 30,000 to 200,000 per cm, and no gap is given where it ends well below the cells' lowest transitions. The index is at 633 nm, from ε∞ in a finite field, with that spectrum's dispersion.", "check_against_measurements": {"summary": "Against measurements on dense films and bulk glasses of oxides and oxynitrides, this method's mean error, and its root-mean-square error in a change, were: density 1% low and 5% (45 cases); Young's modulus 18% low and 21% (29 cases); index 1% high and 3% (34 cases); dielectric constant κ 3% low and 37% (76 cases); Tauc gap 13% low and 23% (31 cases, and 1 with no value). Over amorphous materials of all sorts, they were 1% high and 2% for 50 bond lengths, and 1% high and 13% for 53 coordination numbers. No formation energy or thermal conductivity was compared.", "properties": {"density": {"bar": "met", "least_change_taken_as_resolved": "12%"}, "Young's modulus": {"bar": "missed, with an error in a change of 21% (23% among films), against a bar of 11% and 64% for predicting no change", "least_change_taken_as_resolved": "26%"}, "refractive index": {"bar": "missed, with an error in a change of 4.1% among films, against a bar of 3.5% and 19% for predicting no change", "least_change_taken_as_resolved": "7%"}, "dielectric constant κ": {"bar": "missed, with an error in a change of 37% (45% among films), against a bar of 15% and 90% for predicting no change", "least_change_taken_as_resolved": "57%"}, "Tauc gap": {"bar": "missed, with an error in a change of 23%, against a bar of 9% and 39% for predicting no change", "least_change_taken_as_resolved": "26%"}, "mean bond length": {"bar": "missed, with an error in a change of 2.7% among films, against a bar of 2% and 22% for predicting no change", "least_change_taken_as_resolved": "4%"}, "mean coordination number": {"bar": "missed, with an error in a change of 13% (15% among films), against a bar of 10% and 69% for predicting no change", "least_change_taken_as_resolved": "17%"}}}, "atoms_in_the_cell": {"K": 8, "O": 62, "Si": 29}, "density_g_per_cm3": 2.284, "youngs_modulus_gpa": 50.334, "mean_coordination": 4.622, "mean_bond_length_angstrom": 2.051, "formation_energy_ev_per_atom": -2.896, "static_dielectric_constant": 5.038, "refractive_index": 1.478, "tauc_gap_ev": 6.559, "bulk_modulus_gpa": 29.915, "shear_modulus_gpa": 20.636, "electronic_dielectric_constant": 2.159, "hse06_gap_between_levels_at_gamma_ev": 5.436, "failures": [], "structure_from_the_learned_potential": {"cubic_cell_side_angstrom": 11.565, "positions_angstrom": {"K": [[1.483, 8.011, 5.493], [5.636, 7.59, 2.018], [4.354, 1.617, 9.324], [10.359, 6.861, 8.294], [5.858, 8.104, 7.782], [10.929, 10.179, 10.872], [1.648, 9.261, 2.456], [9.599, 9.45, 6.316]], "O": [[9.554, 2.786, 11.312], [5.653, 10.294, 0.904], [5.928, 8.298, 10.847], [3.474, 5.82, 0.037], [7.979, 7.669, 9.277], [11.134, 5.291, 0.701], [3.253, 10.704, 5.176], [3.754, 5.648, 7.753], [2.449, 4.342, 5.908], [9.698, 5.131, 3.894], [5.873, 5.793, 4.209], [9.587, 0.808, 1.54], [11.296, 2.822, 1.656], [6.555, 3.356, 11.361], [7.541, 4.019, 4.781], [0.042, 0.33, 8.577], [9.495, 2.463, 4.748], [4.256, 10.307, 10.184], [5.86, 10.159, 5.206], [1.74, 10.032, 9.221], [7.01, 10.611, 7.499], [6.233, 5.369, 6.796], [4.46, 3.531, 4.386], [4.764, 11.332, 3.142], [10.636, 7.678, 1.729], [4.934, 0.521, 6.656], [2.455, 0.188, 7.505], [8.472, 7.431, 3.088], [9.844, 0.649, 6.587], [6.07, 3.742, 2.377], [1.429, 5.919, 10.011], [6.895, 10.62, 10.163], [0.498, 9.94, 6.834], [1.777, 3.942, 8.427], [9.832, 2.253, 8.698], [9.269, 9.823, 2.036], [4.579, 3.294, 7.009], [8.171, 7.966, 0.528], [1.136, 6.273, 7.22], [4.074, 5.386, 2.497], [8.136, 6.53, 5.471], [7.304, 11.508, 2.556], [4.069, 8.752, 3.642], [1.847, 4.382, 1.745], [8.784, 3.19, 2.365], [9.08, 11.304, 8.934], [5.615, 1.355, 1.172], [10.518, 7.574, 4.862], [1.105, 3.489, 11.015], [9.408, 11.496, 4.087], [10.848, 4.43, 9.485], [2.955, 1.768, 5.508], [2.053, 10.217, 0.245], [3.001, 8.09, 10.356], [6.876, 1.376, 8.81], [10.779, 7.548, 10.683], [8.268, 4.233, 9.539], [6.909, 5.928, 11.047], [4.082, 3.388, 0.733], [1.366, 7.192, 0.704], [7.413, 0.807, 5.545], [5.649, 4.454, 9.179]], "Si": [[4.489, 10.124, 4.241], [7.424, 11.495, 8.891], [0.899, 4.424, 9.692], [6.321, 11.36, 6.224], [5.059, 4.686, 7.703], [0.527, 4.007, 0.901], [6.972, 5.429, 5.363], [11.309, 6.924, 0.435], [3.321, 4.738, 1.218], [3.578, 3.227, 5.697], [2.325, 6.812, 11.011], [10.108, 0.762, 8.193], [8.891, 11.298, 2.551], [5.663, 9.895, 10.891], [9.761, 2.413, 1.314], [5.811, 11.519, 1.945], [2.706, 9.721, 10.487], [9.008, 1.01, 5.259], [5.14, 4.588, 3.408], [9.115, 8.208, 1.813], [9.353, 6.707, 4.322], [3.365, 0.375, 6.205], [5.621, 2.951, 1.032], [2.188, 5.15, 7.324], [6.858, 4.516, 10.268], [8.902, 3.726, 3.913], [9.619, 3.4, 9.794], [7.387, 7.482, 10.704], [1.15, 10.824, 7.937]]}}, "structure_relaxed_by_dft": {"cubic_cell_side_angstrom": 11.55, "positions_angstrom": {"K": [[1.479, 8.008, 5.454], [5.644, 7.567, 2.012], [4.345, 1.628, 9.342], [10.329, 6.842, 8.256], [5.732, 8.122, 7.857], [10.916, 10.17, 10.866], [1.648, 9.244, 2.462], [9.562, 9.421, 6.322]], "O": [[9.536, 2.78, 11.287], [5.62, 10.285, 0.915], [5.911, 8.285, 10.844], [3.49, 5.833, 0.047], [7.94, 7.65, 9.245], [11.12, 5.279, 0.682], [3.251, 10.673, 5.184], [3.745, 5.643, 7.742], [2.45, 4.35, 5.878], [9.694, 5.123, 3.885], [5.88, 5.802, 4.213], [9.564, 0.799, 1.53], [11.282, 2.813, 1.646], [6.562, 3.339, 11.344], [7.536, 4.011, 4.783], [0.045, 0.322, 8.582], [9.493, 2.458, 4.743], [4.258, 10.294, 10.158], [5.857, 10.145, 5.207], [1.757, 10.001, 9.181], [6.99, 10.603, 7.509], [6.226, 5.361, 6.797], [4.481, 3.524, 4.385], [4.743, 11.322, 3.155], [10.62, 7.66, 1.711], [4.924, 0.525, 6.654], [2.44, 0.202, 7.491], [8.454, 7.403, 3.077], [9.834, 0.631, 6.582], [6.083, 3.767, 2.369], [1.447, 5.896, 9.993], [6.894, 10.609, 10.174], [0.481, 9.931, 6.814], [1.772, 3.931, 8.39], [9.817, 2.248, 8.678], [9.249, 9.801, 2.031], [4.561, 3.284, 7.006], [8.156, 7.955, 0.518], [1.131, 6.283, 7.206], [4.066, 5.387, 2.514], [8.148, 6.519, 5.477], [7.285, 11.48, 2.564], [4.078, 8.723, 3.64], [1.845, 4.392, 1.736], [8.767, 3.181, 2.358], [9.068, 11.284, 8.936], [5.61, 1.362, 1.187], [10.518, 7.579, 4.832], [1.109, 3.471, 10.989], [9.393, 11.474, 4.083], [10.836, 4.425, 9.463], [2.949, 1.766, 5.482], [2.055, 10.19, 0.235], [3.009, 8.076, 10.316], [6.869, 1.385, 8.821], [10.763, 7.543, 10.649], [8.255, 4.238, 9.512], [6.894, 5.915, 11.042], [4.088, 3.397, 0.732], [1.365, 7.188, 0.686], [7.405, 0.814, 5.547], [5.628, 4.444, 9.177]], "Si": [[4.487, 10.1, 4.243], [7.414, 11.483, 8.896], [0.902, 4.41, 9.665], [6.314, 11.35, 6.224], [5.049, 4.676, 7.698], [0.533, 3.995, 0.891], [6.976, 5.425, 5.368], [11.295, 6.91, 0.416], [3.326, 4.744, 1.224], [3.576, 3.225, 5.68], [2.336, 6.803, 10.986], [10.097, 0.754, 8.186], [8.873, 11.276, 2.549], [5.655, 9.884, 10.889], [9.746, 2.406, 1.305], [5.792, 11.51, 1.957], [2.709, 9.703, 10.455], [9.002, 1.007, 5.255], [5.149, 4.595, 3.411], [9.099, 8.187, 1.806], [9.351, 6.697, 4.312], [3.358, 0.377, 6.194], [5.626, 2.957, 1.036], [2.181, 5.153, 7.298], [6.848, 4.505, 10.256], [8.893, 3.718, 3.906], [9.602, 3.398, 9.772], [7.369, 7.466, 10.685], [1.145, 10.809, 7.919]]}}, "run_times": ["melt and quench on the learned potential PET-MAD-S 1.6 (with VASP's single points, to correct its pressure), 6 runs (99 atoms): 6,465 to 7,270 s each on 4 vCPUs (AMD EPYC).", "r²SCAN+rVV10 relaxation in VASP, 6 runs (99 atoms): 261 to 1,475 s each on 16 vCPUs (AMD EPYC, Intel Xeon).", "r²SCAN response to a field in VASP, 4 runs (99 atoms): 767 to 1,570 s each on 16 vCPUs (AMD EPYC, Intel Xeon).", "r²SCAN+rVV10 force constants in VASP, 4 runs (99 atoms): 610 to 938 s each on 16 vCPUs (AMD EPYC, Intel Xeon).", "r²SCAN+rVV10 elastic constants in VASP, 6 runs (99 atoms): 670 to 1,034 s each on 16 vCPUs (AMD EPYC, Intel Xeon).", "HSE06 levels in VASP, 4 runs (99 atoms): 135 to 214 s each on 16 vCPUs (AMD EPYC, Intel Xeon).", "r²SCAN optical spectrum in VASP, 4 runs (99 atoms): 458 to 959 s each on 16 vCPUs (AMD EPYC, Intel Xeon).", "r²SCAN response to a field in VASP (again, by damped steps, as the Born charges had missed their sum rule) (99 atoms): 2,000 s on 16 vCPUs (Intel Xeon)."]}